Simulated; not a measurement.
{"formula": "ScGeTaO6", "space_group": "P4_2nm", "property": "elastic stiffness", "method": {"name": "r²SCAN, from the stresses under strains of about 1% with the atoms relaxed, at 0 K", "program": "dft", "known_error": "In our tests of r²SCAN on semiconductors and insulators without moments, the bulk modulus was typically 6% from the measured one (167 crystals), and the shear modulus 4%, mostly too high (57)."}, "notes": ["The constants are the independent ones, in Voigt's notation, with x along a and y in the plane of a and b.", "The first three moduli are a polycrystal's, as Hill's means of Reuss's and Voigt's bounds, and they give the sound speeds and the Debye temperature. The hydrostatic bulk modulus is a single crystal's, in the limit of zero pressure. The minimum conductivity is Cahill's estimate of what vibrations alone would carry in the same solid fully disordered, at high temperature, and isn't the crystal's.", "An elastically stable crystal can still have unstable vibrations.", "The values leave out spin–orbit coupling.", "The remaining notes are on the crystal's structure and ground state.", "The gap in r²SCAN is typically 20 to 30% too narrow, by our tests."], "structure": {"cell": {"a": 4.649, "c": 9.135}, "sites": [["Sc", "2a", 0, 0, 0], ["Ge", "2a", 0, 0, 0.3303], ["Ta", "2a", 0, 0, 0.6673], ["O", "4c", 0.1836, 0.1836, 0.4898], ["O", "4c", 0.1962, 0.1962, 0.178], ["O", "4c", 0.208, 0.208, 0.8192]], "relaxed_in": "r²SCAN", "starting_structure": "a calculated one from the Alexandria database"}, "values": {"bulk_modulus_GPa": 225, "shear_modulus_GPa": 115, "young_modulus_GPa": 296, "poisson_ratio": 0.28, "elastically_stable": true, "elastic_constants_GPa": {"C11": 298, "C12": 187, "C13": 148, "C33": 493, "C44": 107, "C66": 219}, "density_g_per_cm3": 6.64, "hydrostatic_bulk_modulus_GPa": 222, "bulk_modulus_bounds_GPa": [222, 228], "shear_modulus_bounds_GPa": [104, 127], "universal_anisotropy_index": 1.2, "bulk_over_shear_modulus": 1.95, "young_moduli_along_x_y_z_GPa": [173, 173, 403], "linear_compressibilities_along_x_y_z_per_TPa": [1.77, 1.77, 0.97], "longitudinal_sound_speed_km_per_s": 7.56, "transverse_sound_speed_km_per_s": 4.17, "mean_sound_speed_km_per_s": 4.65, "debye_temperature_K": 623, "minimum_lattice_thermal_conductivity_W_per_m_K": 1.8}, "ground_state": {"method": "r²SCAN", "program": "dft", "energy_above_hull_meV_per_atom": 57, "magnetic_order": "none"}, "run_times": {"this_property": ["r²SCAN relaxation in a fixed cell for the elastic constants, 5 runs (18 atoms, 100 k-points): from 8 s (1 step) to 23 s (5 steps) on 16 vCPUs (AMD EPYC), summing to 82 s."]}}